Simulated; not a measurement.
{"formula": "Cr3As", "space_group": "Pm-3n", "property": "relaxed structure and formation energy", "method": {"name": "r²SCAN", "program": "dft", "known_error": "On magnetic metals in our tests, it missed measured formation enthalpies by 0.08 eV per atom and volumes by 2% on average. Its competing phases and elements may have used any of our builds. Put on one zero, their energies agreed within 0.13 meV per atom in nine of ten, but about one magnetic run in fifty ended in another state."}, "notes": ["A learned potential took the relaxation's first steps, and DFT finished it. No distortion of lower symmetry was looked for, except any that an order of spins or orbitals brings, so the crystal may be unstable against one.", "The hull is built from a list of measured and predicted phases of these elements, in the same method. Most of those were relaxed by a learned potential and then loosely by DFT, which in a few left the potential's cell as it was.", "In our tests the cohesive energies of 22 transition metals missed by 0.4 eV per atom on average, and a compound carries its elements' errors in proportion.", "The states at the Fermi level are averaged over about 0.1 eV.", "r²SCAN puts the magnetic metals Cr, Fe and Co too low in energy beside many of their compounds, so one that has been made can seem unstable, most of all where that element is among its competing phases. In our tests, the formation energies of CoSb, Co₂P, Zr₂Co, HfCo₂, FeGe, FeSi and Cr₃Si lay about 0.1 to 0.2 eV per atom above measured ones, but those of Pt's alloys with Cr or Fe (CrPt₃, FePt, FePt₃ and Fe₃Pt) lay about as far below.", "r²SCAN can give a metal moments that are too large, or that the real one lacks, and can choose the wrong order."], "caution": "Some of these results are doubtful; see the notes after them.", "values": {"formation_energy_eV_per_atom": 0.069, "energy_above_hull_meV_per_atom": 271, "cohesive_energy_eV_per_atom": 3.26, "band_gap_eV": 0.0, "states_at_fermi_level_per_eV_per_atom": 0.59, "unenhanced_sommerfeld_coefficient_mJ_per_K2_per_mol_of_atoms": 1.4, "density_g_per_cm3": 7.31, "volume_Å3_per_atom": 13.12, "magnetic_order": "antiferromagnetic", "kind_of_order_is_decided_in_this_method": true, "net_moment_μB_per_formula_unit": 0.0, "dimensions_of_bonding": 3, "is_polar": false, "nearest_neighbours_Å": {"Cr–Cr": 2.36, "Cr–As": 2.64}, "neighbours": {"Cr": "10 Cr (2 at 2.36 and 8 at 2.89 Å) and 4 As at 2.64 Å", "As": "12 Cr at 2.64 Å [AsCr₁₂ icosahedron]"}, "lowest_mixture_of_other_formulas": [{"formula": "CrAs", "space_group": "P6_3/mmc", "share_of_atoms": 0.5, "formation_energy_eV_per_atom": -0.404, "structure_is_from": "the Materials Project"}, {"formula": "Cr", "share_of_atoms": 0.5}], "energy_above_that_mixture_meV_per_atom": 271}, "structure": {"cell": {"a": 4.717}, "sites": [["Cr", "6c", 0.25, 0, 0.5], ["As", "2a", 0, 0, 0]], "relaxed_in": "r²SCAN", "before_relaxation": {"source": "a calculated one from the Alexandria database", "space_group": "Pm-3n", "cell": {"a": 4.58}, "sites": [["Cr", "6c", 0.25, 0, 0.5], ["As", "2a", 0, 0, 0]]}}, "notes_on_the_results": {"notes": ["Through its 4 As, Cr shares edges with 10 Cr, and corners with 24 Cr (Cr–As–Cr 114 to 180°).", "The formation energy is relative to antiferromagnetic bcc Cr and black As (not its usual form).", "Another structure of this formula, one built by analogy with a form of Mn₃As, in space group Cmcm, lies 172 meV per atom below the crystal. That structure has a formation energy of −0.103 eV per atom and 15.2 Å³ per atom, and is listed with 8 atoms in its primitive cell. On its own mesh of k-points, that structure's gap is zero in r²SCAN (a full calculation may find another magnetic order, and a gap that differs by about 1 eV).", "In its magnetic order, a distortion strains the crystal by up to 0.5% and shifts atoms by up to 0.06 Å, which is averaged out in the structure that is given."]}, "run_times": {"relaxation_and_ground_state": ["The learned potential PET-OMat, first guess at the structure, which DFT may not use (8 atoms): 12 s on 4 vCPUs (Intel Xeon).", "r²SCAN single point, 25 runs: from 4 s (8 atoms, 432 k-points, light settings) to 48 s (8 atoms, 864 k-points, spin-polarised) on 4 vCPUs, summing to 6.1 min.", "r²SCAN single point, 9 runs (16 atoms, spin-polarised): from 6 s (6×6×6 k-mesh, light settings) to 25 s (350 k-points) on 16 vCPUs, summing to 2.0 min.", "r²SCAN relaxation, 2 runs (8 atoms, 500 k-points, 5 steps): 9 to 10 s each on 4 vCPUs (Intel Xeon).", "r²SCAN relaxation, 5 runs (spin-polarised): from 24 s (8 atoms, 500 k-points, 8 steps) to 46 s (8 atoms, 500 k-points, 13 steps) on 16 vCPUs (Intel Xeon), summing to 2.9 min.", "r²SCAN single point with band energies (8 atoms, 864 k-points, bands at 213 k-points, spin-polarised): 34 s on 16 vCPUs (Intel Xeon).", "Together these used 1.9 vCPU-hours."]}}